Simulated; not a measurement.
{"formula": "Y3Ni2Al9", "space_group": "Immm", "property": "electric field gradients and quadrupole couplings", "method": {"name": "r²SCAN", "program": "our DFT code", "known_error": "In our tests on 74 crystals, 83 quadrupole couplings of various elements lay typically 10% from the measured ones, and within 25% four times in five, though small ones can be far off."}, "notes": ["The gradients are for atoms at rest. Vzz is the tensor's principal value of largest size. A coupling is the size of eQVzz/h, for the isotope's tabulated quadrupole moment Q (Stone, IAEA, INDC(NDS)-0833, 2021). A site's number counts its element's sites in the structure's order.", "The gradient at Ni is less sure than the known error says. In our repeats of gradients over 0.3 × 10²¹ V/m² that passed our other checks, our DFT code's and VASP's sizes differed by over a quarter at 17 of 48 sites of Ni and 12 of 44 of Ir, against 4% of all others."], "caution": "Some of these results are doubtful; see the notes after them.", "values": {"sites": {"Y1": {"Vzz_1e21_V_per_m2": -3.16, "asymmetry": 0.07}, "Y2": {"Vzz_1e21_V_per_m2": -2.84, "asymmetry": 0.72}, "Ni": {"Vzz_1e21_V_per_m2": 1.12, "asymmetry": 0.43, "isotope": "61Ni", "quadrupole_coupling_size_MHz": 4.4, "highest_NQR_line_MHz": 2.27}, "Al1": {"Vzz_1e21_V_per_m2": -1.58, "asymmetry": 0.51, "Vzz_axis": "along c", "isotope": "27Al", "quadrupole_coupling_size_MHz": 5.61, "highest_NQR_line_MHz": 1.61}, "Al2": {"Vzz_1e21_V_per_m2": 1.79, "asymmetry": 0.39, "Vzz_axis": "at 57° to its shortest bond (to Ni)", "isotope": "27Al", "quadrupole_coupling_size_MHz": 6.35, "highest_NQR_line_MHz": 1.85}, "Al3": {"Vzz_1e21_V_per_m2": 1.63, "asymmetry": 0.91, "Vzz_axis": "at 89° to its shortest bond (to Ni)", "isotope": "27Al", "quadrupole_coupling_size_MHz": 5.77, "highest_NQR_line_MHz": 1.55}}}, "structure": {"cell": {"a": 4.201, "b": 9.894, "c": 12.108}, "sites": [["Y", "2a", 0, 0, 0], ["Y", "4i", 0, 0, 0.3127], ["Ni", "4h", 0, 0.2118, 0.5], ["Al", "2d", 0.5, 0, 0.5], ["Al", "8l", 0, 0.2815, 0.1198], ["Al", "8l", 0, 0.3646, 0.3422]], "relaxed_in": "r²SCAN", "starting_structure": "a calculated one from the Alexandria database"}, "ground_state": {"method": "r²SCAN", "program": "our DFT code", "energy_above_hull_meV_per_atom": 53, "magnetic_order": "none"}, "notes_on_the_results": {"notes": ["By Löwdin's projections, Al1's p orbital along the axis of Vzz holds 0.80 electrons, and the two across it 0.78 each on average; Al2's p orbital along the axis of Vzz holds 0.70 electrons, and the two across it 0.83 each on average; Al3's p orbital along the axis of Vzz holds 0.73 electrons, and the two across it 0.81 each on average. These counts move charge from anions to cations, so they compare only between sites with like neighbours, and to about 0.03 electron. In our tests an imbalance of under 0.2 electron followed the gradient poorly.", "At Y1, Y2 and Ni, a coarser mesh of k-points may change the gradient by up to a quarter, or by 0.04 × 10²¹ V/m² where it is small.", "Where the asymmetry is near 1, Vzz's sign and axis say little."]}, "run_times": {"this_property": ["Our DFT code, r²SCAN single point with electric field gradients, 2 runs (14 atoms): 9 s (375 k-points) and 14 s (768 k-points) on 16 vCPUs (AMD EPYC).", "Our DFT code, r²SCAN single point (14 atoms, 375 k-points): 11 s on 16 vCPUs (AMD EPYC).", "Together these used 9.1 vCPU-minutes."]}}